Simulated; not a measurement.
{"formula": "Hg2PBrCl", "space_group": "C2/m", "property": "point defect", "of": {"defect": "S on Cl's site"}, "method": {"name": "HSE06 supercell at one k-point, with the atoms held where r²SCAN+rVV10 left them after a search in PBEsol, and corrected for its size", "program": "VASP 6.6.1, with our DFT code for the band gap and the permittivities, and pydefect 0.10.1 for the correction"}, "notes": ["Charges from +3 to −1 were calculated, in a supercell of 50 atoms whose images lie 11.2 Å apart. There, at one mean-value k-point, away from Γ, VASP relaxed 17 defect structures with PBEsol, and then, with r²SCAN+rVV10, the best at each charge that the defect held. A relaxation stops, often at its first step in the second functional, once it is predicted to gain under 4 meV more in the first or 8 meV in the second, and that gain is counted. One that runs out of steps may have up to 50 meV left. The size correction (after Kumagai and Oba) uses a static permittivity of 17 to 27 by axis.", "Only the nearest neighbours are listed, so longer bonds may be left out.", "The remaining notes are on the crystal's structure and ground state.", "The gap in r²SCAN+rVV10 is typically 20 to 30% too narrow, by our tests."], "caution": "Some of these results are doubtful; see the notes after them.", "structure": {"cell": {"a": 8.857, "b": 8.064, "c": 7.735, "beta": 117.53}, "sites": [["Hg", "4e", 0.25, 0.25, 0], ["Hg", "4i", 0.2227, 0, 0.4266], ["P", "4i", 0.139, 0, 0.081], ["Br", "4h", 0, 0.2293, 0.5], ["Cl", "4i", 0.391, 0, 0.7826]], "relaxed_in": "r²SCAN+rVV10", "starting_structure": "a calculated one, made by putting other elements into a structure from the Materials Project or the Crystallography Open Database and relaxing it with the learned potential PET-OMat"}, "values": {"host_band_gap_eV": 2.13, "stable_charges": [3, 1, -1], "transition_levels": [{"charges": "+3/+1", "above_valence_band_eV": 0.29, "below_conduction_band_eV": 1.85}, {"charges": "+1/-1", "above_valence_band_eV": 0.9, "below_conduction_band_eV": 1.23}]}, "ground_state": {"method": "r²SCAN+rVV10", "program": "our DFT code", "energy_above_hull_meV_per_atom": 0, "magnetic_order": "none"}, "notes_on_the_results": {"notes": ["VASP then ran HSE06 on six of the defect's structures and on the perfect cell, with the atoms held. Those are the states that were stable in r²SCAN or might become so, and the hybrid hasn't tested any other charge. The valence-band top is the perfect cell's highest level, moved by r²SCAN's step from its k-point to the true top, and the gap of 2.1 eV is HSE06's by our DFT code. These values leave out spin–orbit coupling, which narrows the ground state's gap by 0.04 eV.", "As the Fermi level rises through the gap, the defect's charge goes from +3 to +1, then −1. (+3/+1) lies 0.29 eV above the valence-band top and 1.85 eV below the conduction-band bottom. It takes more than one electron at once (negative U), and there the charge +2 lies 0.19 eV higher. (+1/−1) lies 0.90 eV above the valence-band top and 1.23 eV below the conduction-band bottom. It takes more than one electron at once (negative U), and there the charge 0 lies 0.35 eV higher.", "Counting from the valence-band top, the study from r²SCAN+rVV10's energies, in the same gap, has (+3/+1) at 0.20 eV; (+1/−1) at 0.75 eV.", "At a charge of −1, it has 2 Hg at 2.40 to 2.78 Å, where Cl had 1 Hg at 2.45 Å. At a charge of +1, it has 1 Cl at 2.16 Å and 1 Hg at 2.50 Å, where Cl had 1 Hg at 2.45 Å, and lies 1.0 Å off the site, and one Cl atom has moved 1.4 Å towards the defect's site. At a charge of +3, it has 2 Br at 2.23 to 2.60 Å and 1 Cl at 2.23 Å, where Cl had 1 Hg at 2.45 Å (of which 1 Hg is now 2.94 Å away), and lies 1.1 Å off the site, and one Cl atom has moved 1.5 Å towards the defect's site.", "That near the valence-band top, and at so high a charge, (+3/+1) may not lie in the gap at all, given the error of the correction for the cell's size."], "on_the_method": {"known_error": "Only two deep acceptors' levels were checked, which were 0.06 and 0.13 eV deeper than measured."}}, "run_times": {"this_property": ["Our DFT code, r²SCAN single point, 2 runs (10 atoms): 13 s (45 k-points) and 25 s (175 k-points) on 4 vCPUs (Intel Xeon).", "Our DFT code, r²SCAN single point with band energies (10 atoms, 45 k-points, bands at 104 k-points): 10 s on 16 vCPUs (Intel Xeon).", "Our DFT code, r²SCAN single point with band energies, 3 runs (10 atoms): from 11 s (45 k-points, bands at 11 k-points) to 18 s (45 k-points, bands at 31 k-points) on 4 vCPUs (Intel Xeon), summing to 44 s.", "Our DFT code, HSE06 single point with band energies (10 atoms, 45 k-points, bands at 6 k-points): 82 s on 16 vCPUs (Intel Xeon).", "Our DFT code, r²SCAN DFPT Γ-point phonons, permittivity and Born charges with their ground state (10 atoms, 60 k-points, further k-points of its own for the field's response): 1.7 min on 16 vCPUs (Intel Xeon).", "Our DFT code, r²SCAN DFPT Γ-point phonons with their ground state (10 atoms, 245 k-points): 94 s on 16 vCPUs (Intel Xeon).", "pydefect, finite-size charge corrections, 46 runs: 1 to 4 s each on 4 vCPUs, summing to 2.1 min.", "Its runs, timed or not, include those on the perfect crystal, and the semilocal search for the defect's structures."]}}